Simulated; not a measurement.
{"formula": "Na2Ga2GeS6", "space_group": "Fdd2", "property": "Seebeck coefficient against doping and temperature", "of": {"carriers": "electrons"}, "method": {"name": "Boltzmann equation at a constant relaxation time, on HSE06's bands with spin–orbit coupling, as our own script fitted them to its levels and r²SCAN's", "program": "The DFT code and BoltzTraP2 26.3.1", "known_error": "In our only tests with gaps over 1 eV in r²SCAN, on three oxides and TiCoSb, whose gaps reach 2.2 eV, it fell short of all 14 measured coefficients, typically by a third. Our checks add no k-points between the lines that a note describes, so a value can occasionally be off by several times what they show, above all where many bands cross near an edge, as in a supercell."}, "notes": ["Each mass is that of one parabolic band with as many electrons and the same conductivity or Seebeck coefficient.", "The values without an axis are for grains of all orientations side by side.", "While one sign of carrier conducts, the coefficient depends on how the relaxation time changes with energy, and not on its length. The second set of values has scattering in proportion to the density of states, which in doped crystals missed measurements by more, nearly always falling short, and sometimes had the wrong sign.", "The highest power factor is sought among the dopings of 10¹⁷ to 10²¹ per cm³ that give the coefficient the carriers' own sign, and leave the Fermi level within 0.5 eV of the gap.", "Doping only moves the Fermi level in the static crystal's bands, which is crude at 10²¹ per cm³. Phonon drag and polarons are left out, and whether the crystal can be so doped or so heated isn't calculated.", "The remaining notes are on the crystal's structure and ground state.", "The gap in r²SCAN is typically 20 to 30% too narrow, by our tests."], "values": {"net_doping_per_cm3": [1e+18, 1e+19, 1e+20, 1e+21], "seebeck_coefficient_microvolt_per_K": {"300 K": [-353, -172, -82, -23], "600 K": [-502, -311, -161, -55], "900 K": [-610, -414, -232, -87]}, "seebeck_coefficient_with_scattering_by_density_of_states_microvolt_per_K": {"300 K": [-297, -118, 33, null], "600 K": [-412, -218, -46, null], "900 K": [-508, -311, -122, 44]}, "seebeck_coefficient_by_axis_microvolt_per_K": {"a": {"300 K": [-351, -170, -76, -23], "600 K": [-497, -306, -155, -54], "900 K": [-608, -411, -230, -94]}, "b": {"300 K": [-354, -172, -81, null], "600 K": [-502, -311, -160, null], "900 K": [-608, -412, -229, null]}, "c": {"300 K": [-355, -174, -87, null], "600 K": [-507, -316, -166, -58], "900 K": [-614, -418, -236, -87]}}, "conductivity_over_relaxation_time_1e18_per_ohm_m_s": {"300 K": [0.08, 0.76, 4.8, null], "600 K": [0.043, 0.41, 2.9, null], "900 K": [0.02, 0.19, 1.6, null]}, "conductivity_over_relaxation_time_by_axis_1e18_per_ohm_m_s": {"a": {"300 K": [0.079, 0.75, 4.6, 12], "600 K": [0.042, 0.4, 2.7, 9.1], "900 K": [0.019, 0.18, 1.5, 7.2]}, "b": {"300 K": [0.072, 0.69, 4.3, null], "600 K": [0.039, 0.37, 2.6, null], "900 K": [0.018, 0.17, 1.5, null]}, "c": {"300 K": [0.088, 0.84, 5.6, null], "600 K": [0.049, 0.47, 3.3, 12], "900 K": [0.023, 0.22, 1.9, 9.5]}}, "fermi_level_above_the_conduction_band_bottom_eV": {"300 K": [-0.04, 0.03, 0.16, 0.28], "600 K": [-0.17, -0.05, 0.09, 0.25], "900 K": [-0.36, -0.18, 0.0, 0.21]}, "conductivity_mass_in_electron_masses": {"300 K": [0.35, 0.37, 0.58, null], "600 K": [0.65, 0.68, 0.97, null], "900 K": [1.4, 1.5, 1.7, null]}, "seebeck_mass_in_electron_masses": {"300 K": [0.33, 0.35, 0.61, null], "600 K": [0.54, 0.56, 0.73, 0.93], "900 K": [0.82, 0.83, 0.9, 1.0]}, "highest_power_factor_over_relaxation_time_1e10_W_per_m_K2_s": {"300 K": null, "600 K": null, "900 K": null}, "doping_at_that_power_factor_per_cm3": {"300 K": null, "600 K": null, "900 K": null}, "seebeck_coefficient_at_that_power_factor_microvolt_per_K": {"300 K": null, "600 K": null, "900 K": null}, "with_a_coefficient_of_at_least_100_microvolt_per_K": {"highest_power_factor_over_relaxation_time_1e10_W_per_m_K2_s": {"300 K": null}, "doping_at_that_power_factor_per_cm3": {"300 K": null}, "seebeck_coefficient_at_that_power_factor_microvolt_per_K": {"300 K": null}}, "gap_of_these_bands_eV": 3.86}, "structure": {"cell": {"a": 12.588, "b": 22.667, "c": 7.322}, "sites": [["Na", "16b", 0.0834, 0.2049, 0], ["Ga", "16b", 0.1092, 0.1171, 0.538], ["Ge", "8a", 0, 0, 0.2536], ["S", "16b", 0.0502, 0.4251, 0.5806], ["S", "16b", 0.0643, 0.3612, 0.0689], ["S", "16b", 0.1109, 0.2735, 0.6763]], "relaxed_in": "r²SCAN", "starting_structure": "a measured one from the Crystallography Open Database"}, "ground_state": {"method": "r²SCAN", "program": "dft", "energy_above_hull_meV_per_atom": 0, "magnetic_order": "none"}, "notes_on_the_results": {"notes": ["The bands are r²SCAN's, corrected by a fit to HSE06's own levels at 36 k-points. Near the edges the fit misses a point that is left out of it by about 4 meV, on average.", "The bands have a gap of 3.86 eV, against a gap of 3.25 eV in r²SCAN with spin–orbit coupling.", "Within 0.3 eV of their bottom, the conduction bands have minima at Γ (one valley) and at a point near k = (0.02, 0.02, 0.45) (2 valleys, 0.18 eV higher). Here k is in the reciprocal axes of the conventional cell. Valleys with a barrier of under 15 meV between them count as one. Where two bands cross, the interpolation can make the crossing look like a valley.", "The sums count the calculated bands' states within 1.2 eV of the band edges, with BoltzTraP2's limit on the Fermi function's argument (fd._FD_XMAX) set to 60. For the second set, our script finds the mean squared velocity at each energy in bins of 0.005 meV, on up to eight randomly shifted k-meshes.", "BoltzTraP2 interpolated the bands from 130 k-points that symmetry leaves distinct, and misses further points near the edges by about 6 meV. The crystal's lattice planes lie up to 11.3 Å apart, so each k-point near a band edge was put on a line of 12 across the zone, at right angles to those planes. As a check, the sums were repeated with lines of half as many, and with a Fourier series that is smoother from one line to the next, each time with other random shifts. That changes the given tables of Seebeck coefficients and conductivities by 5% or less, with a coefficient's size taken as at least 86 μV/K and at most 500. Any that it changes by over 5%, or doesn't give, is null, as is an axis's coefficient wherever its conductivity is. So is any mass or power factor that rests on one, or itself changes by over 10%, or whose best doping isn't settled."]}, "run_times": {"this_property": ["r²SCAN+SOC single point with band energies, 6 runs (22 atoms, 21 k-points): from 16 s (bands at 9 k-points) to 2.3 min (bands at 18 k-points) on 16 vCPUs, summing to 5.6 min.", "Gaussian-process model of a hybrid's correction to the bands, 3 runs: 1 to 2 s each on 4 vCPUs (AMD EPYC), summing to 5 s.", "HSE06+SOC single point with band energies, 5 runs (22 atoms, 15 k-points, bands at 6 k-points, light settings): 3.8 to 4.8 min each on 32 vCPUs (Intel Xeon), summing to 21 min.", "r²SCAN+SOC single point with band energies, 2 runs (22 atoms, 21 k-points, bands at 45 k-points): 2.0 to 6.1 min each on 16 vCPUs (Intel Xeon).", "BoltzTraP2, band interpolation and Boltzmann transport, 3 runs (22 atoms, 36 bands): from 47 s (130 irreducible k-points) to 50 s (91 irreducible k-points) on 4 vCPUs (AMD EPYC), summing to 2.4 min.", "BoltzTraP2, band interpolation and search for valleys (22 atoms, 36 bands, 46 irreducible k-points): 5 s on 4 vCPUs (AMD EPYC).", "Together these used 15 vCPU-hours."]}}